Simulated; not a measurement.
{"formula": "C12H24Cl2CuMn2N4O8", "space_group": "P-1", "property": "effective masses", "method": {"name": "r²SCAN+rVV10 without spin–orbit coupling or phonons, as the bare bands' conductivity masses, averaged over each edge's carriers at 300 K", "program": "The DFT code and BoltzTraP2 26.3.1", "known_error": "We have no test on magnets or on bands as narrow as its electrons' and holes', whose masses depend strongly on the functional, and whose real carriers often hop as small polarons."}, "notes": ["A carrier's mass is the harmonic mean over directions.", "The distance to the next band is the least at one k-point, among the states within 0.1 eV of the edge.", "A density-of-states mass is that of one band with both spins which would hold as many carriers.", "The moments are held in their order, which a real crystal may have lost at 300 K. Another order, even of nearly the same energy, can halve or double a heavy mass.", "Values are capped at 50 mₑ. A heavier mass is only rough, and the interpolation's noise can make it far too light.", "Coordinates of k are in the reciprocal axes of the conventional cell.", "The remaining notes are on the crystal's structure and ground state.", "Without a U, the gap in r²SCAN+rVV10 of a compound with moments on an open d shell can be several times too narrow.", "r²SCAN+rVV10 can choose the wrong magnetic order, or give one to a crystal that really has none."], "caution": "Some of these results are doubtful; see the notes after them.", "values": {"electron_mass_mₑ": 28, "electron_masses_by_direction_mₑ": {"along [110]": 9.4, "at 22° from [101]": "over 50", "at 12° from [011]": "over 50"}, "electron_density_of_states_mass_mₑ": 9.8, "effective_density_of_conduction_states_at_300_K_per_cm3": 7.7e+20, "conduction_bottom_at": "zone-boundary point k = (0.5, 0, −0.5)", "distance_to_the_next_conduction_band_of_its_spin_eV": 1.74, "distance_to_the_conduction_bottom_of_the_other_spin_eV": 1.79, "hole_mass_mₑ": 28, "hole_masses_by_direction_mₑ": {"along a": 10, "at 17° from b": "over 50", "normal to the ab plane": "over 50"}, "hole_density_of_states_mass_mₑ": 15, "effective_density_of_valence_states_at_300_K_per_cm3": 1.5e+21, "valence_top_at": "Γ", "distance_to_the_next_valence_band_of_its_spin_eV": 0.71, "distance_to_the_valence_top_of_the_other_spin_eV": 0.0}, "structure": {"cell": {"a": 6.536, "b": 8.215, "c": 10.777, "alpha": 110.88, "beta": 95.15, "gamma": 107.15}, "sites": [["N", "2i", 0.1315, 0.9479, 0.1514], ["N", "2i", 0.2323, 0.2529, 0.0599], ["H", "2i", 0.0399, 0.7133, 0.2069], ["H", "2i", 0.1016, 0.6721, 0.0439], ["H", "2i", 0.1089, 0.0298, 0.2427], ["H", "2i", 0.173, 0.0597, 0.5997], ["H", "2i", 0.2071, 0.3467, 0.1448], ["H", "2i", 0.2965, 0.9822, 0.1573], ["H", "2i", 0.302, 0.4567, 0.9736], ["H", "2i", 0.2937, 0.2307, 0.8698], ["H", "2i", 0.3114, 0.0411, 0.4663], ["H", "2i", 0.3828, 0.2452, 0.0845], ["H", "2i", 0.4369, 0.8568, 0.3092], ["H", "2i", 0.494, 0.3447, 0.7561], ["Cu", "1a", 0, 0, 0], ["Mn", "2i", 0.1134, 0.6405, 0.6374], ["C", "2i", 0.0234, 0.7478, 0.1183], ["C", "2i", 0.1995, 0.2714, 0.5274], ["C", "2i", 0.2169, 0.3075, 0.9441], ["C", "2i", 0.2936, 0.1404, 0.5598], ["C", "2i", 0.3097, 0.6561, 0.3903], ["C", "2i", 0.4895, 0.757, 0.3368], ["O", "2i", 0.0847, 0.2157, 0.409], ["O", "2i", 0.1589, 0.5104, 0.3049], ["O", "2i", 0.2348, 0.4272, 0.6218], ["O", "2i", 0.3176, 0.7244, 0.5159], ["Cl", "2i", 0.3139, 0.867, 0.8554]], "relaxed_in": "r²SCAN+rVV10", "starting_structure": "a measured one from the Crystallography Open Database"}, "ground_state": {"method": "r²SCAN+rVV10", "program": "dft", "energy_above_hull_meV_per_atom": 115, "magnetic_order": "ferrimagnetic", "kind_of_order_is_decided_in_this_method": false}, "notes_on_the_results": {"notes": ["Electrons, whose edge lies at the zone-boundary point k = (0.5, 0, −0.5): 9.40 mₑ along [110], 1000 at 22° from [101] and 2200 at 12° from [011], with a harmonic mean of 27.8. Their density-of-states mass, that of one band with both spins which would hold as many carriers as all their valleys do, is 9.84 mₑ. At the edge's own wavevector, the next band of its spin lies 1.93 eV higher. Among the states within 0.1 eV of the edge, that vertical distance falls to about 1.74 eV. The other spin's edge lies about 1.79 eV higher.", "Holes, whose edge lies at Γ: 10.1 mₑ along a, 140 at 17° from b and 3400 normal to the ab plane, with a harmonic mean of 28.3. Their density-of-states mass, that of one band with both spins which would hold as many carriers as all their valleys do, is 15.4 mₑ. At the edge's own wavevector, the next band of its spin lies 0.79 eV lower. Among the states within 0.1 eV of the edge, that vertical distance falls to about 0.71 eV. The other spin's edge lies at about the same level.", "HSE06 puts the valence top at zone-boundary point k = (0, 0.5, 0), so the holes' masses may differ from these.", "The gap of these bands, 1.00 eV, is well under HSE06's, 3.31, but HSE06 can overstate the gaps of such compounds, so either may be the nearer.", "The remaining notes are on the crystal's structure and ground state.", "The magnetic order is undecided, since the lowest states are too close to rank with confidence."]}, "run_times": {"this_property": ["r²SCAN+rVV10 single point with band energies, 5 runs (53 atoms, 90 k-points, spin-polarised): from 2.0 min (bands at 62 k-points) to 4.2 min (bands at 320 k-points) on 16 vCPUs (AMD EPYC), summing to 17 min.", "BoltzTraP2, band interpolation and Boltzmann transport (53 atoms, 3 bands, 128 irreducible k-points): 4 s on 4 vCPUs (Intel Xeon).", "Together these used 4.4 vCPU-hours."]}}